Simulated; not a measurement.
{"property": "capture of carriers at a defect's level", "host": "crystalline InGaZnO₄, with Ga and Zn ordered in rows", "formula": "InGaZnO4", "space_group": "P2/m", "defect": "a vacancy of Zn", "symbol": "v_Zn", "level": "(-1/-2)", "series": ["Capture at the levels of v_Zn in crystalline InGaZnO₄, with Ga and Zn ordered in rows", "Capture at the (-1/-2) level of v_Zn in crystalline InGaZnO₄, with Ga and Zn ordered in rows, alone and with a neighbouring defect", "Capture at the (-1/-2) level of defects on a site of Zn in crystalline InGaZnO₄, with Ga and Zn ordered in rows", "Capture at the (-1/-2) level of a vacancy on a cation's site, in several hosts"], "method": "Every value is calculated by DFT, and not measured, in our plane-wave PAW DFT code. Each is under its method's name: the screened hybrid HSE06; DD-r²SCAN, which is r²SCAN with a share of 1/ε∞ = 0.247 of unscreened exact exchange; the middle-range hybrid HISS; or plain r²SCAN, whose gap is too narrow. The cell has 168 sites, on r²SCAN's lattice, with one mean-value k-point and smooth cutoffs centred on 510 eV (HSE06 and HISS) and 540 eV (DD-r²SCAN and r²SCAN). Each charge's start came from a search of many sites, shapes and spins in r²SCAN and HSE06, on an earlier build. HSE06 relaxed those starts. To find two states that a downhill path joins, one charge's structure is then given the other charge and relaxed. Each method relaxed both states at those spins, and followed each along the line through the minima, with closed shells kept unpolarised. Lower electronic states were searched for at both minima's structures, and not at the other points. The points take a looser SCF tolerance than the default, which moved a test's energy by under 0.2 meV. Where the carrier leaves its orbital on the defect, the difference of the two curves is extended as a straight line. Levels have Kumagai and Oba's correction (Phys. Rev. B 89, 195205), and count from that method's own band edges. The ions beyond the cell are added, as a second vibration that a point charge displaces, to the relaxation energies, Huang–Rhys factors, light, barriers and cross-sections. Cross-sections follow Alkauskas, Yan and Van de Walle (Phys. Rev. B 90, 075202), on each method's anharmonic curves. All take HSE06's electron–phonon coupling with the bands within 26 meV of the edge, uncorrected for the cell's charge, and a point charge's Sommerfeld factor at HSE06's harmonic mean mass. That analysis is by our own code. There is no spin–orbit coupling, dispersion term, vibrational entropy or narrowing of the gap by vibrations.", "lab_check": {"result": "This kind missed most of the marks that were set before it was compared with measurements. Only its levels passed. The figures are HSE06's, mostly for Si, Ge and GaN, and no gate oxide or silicon nitride was checked.", "levels": "Passed in HSE06 and DD-r²SCAN, and missed in the other two. 55 of 57 were found, and missed by 0.13 eV on average (10% of the gap), and by up to 0.67. DD-r²SCAN's missed by 0.13, HISS's by 0.18 and r²SCAN's by 0.28. Differences within a host missed by 0.14 eV, which is 90% of their mean size, though those over 0.2 eV had the right sign in 93% of pairs. The only three in oxides (Ga₂O₃ and ZnO) were all about 0.4 eV too shallow (34 to 71% of their depth). HSE06's gaps of GaN and AlN are 8% too narrow, and the other hybrids' 5 to 16% too wide. Oxides' gaps may be further off.", "relaxation_energies": "Missed. 20 were too large by 0.17 eV on average (53% of the measured mean), as an offset and not a factor, and the other hybrids' were larger still. In GaN about 0.07 eV of that comes from how the measured ones are defined. Changes within a host were good to 28%, and those over 0.1 eV had the right sign in 96% of pairs. Ten phonon energies were 37% too low, largely as they leave out the ions beyond the cell.", "light": "Missed. All 16 energies were too low, by 0.45 eV on average (17%; DD-r²SCAN's missed by 12% and HISS's by 11%) and by up to 1.3 in ZnO, though changes over 0.2 eV within a host all had the right sign. Ten widths in GaN were within 11% on average, but their order was unreliable.", "cross_sections": "Missed badly. 30 of 44 got a value. The 16 that release under three times their relaxation energy were off by a median factor of 10, and by up to 10⁵. The other 14 were off by a median factor of about 6,000, and by up to 10¹⁰ or more, nearly all too low, as were all 7 at attractive centres.", "barriers": "Missed. The cross-sections' own had a value for only 11, which missed by 0.02 eV on average, or as much as their size. Of the 16 classical barriers on the curves, 8 were under 0.1 eV, and the rest were 0.12 to 2.3 eV. So a high barrier or a small cross-section here doesn't show that the real capture is slow."}, "known_error": "A random sample, of 69 levels of 25 defects, was repeated in HSE06 in a cell about twice as large, at one k-point. In gaps over 2 eV the levels moved by 0.3% of the gap on average, the relaxation energies by 1.5% of their mean and the barriers by 5% of theirs. In narrower gaps those were 1.3%, 7% and 27%, the last mostly in a few cases. Cross-sections typically moved under twofold, but at worst by over 10⁵ (in Ge). By the later, fuller set of those repeats, about one in nine distances between the minima, and one in seven Huang–Rhys factors, moved by 10% or more. Searching 26 crossings in all coordinates changed their barriers by about 20% of their mean, and lowered 5 by over 0.1 eV. In a small cell, VASP's HSE06 repeated 172 sums of the two relaxation energies to 0.3% of their mean in the wider gaps, and to 0.5% in the narrower. In one more it ended in another electronic state, and was 55% higher. A barrier that rests on an extended curve is rough. Searching 61 defects again, with three times the random moves, found a lower state at 7 of their 183 stable charges (4%).", "definitions": "Q is the mass-weighted distance along the straight line from the higher charge's minimum (x = 0) to the lower's (x = 1). A charge's relaxation energy is its energy at the other's structure above its own minimum. Its phonon energy is from the cell's curvature along Q about that minimum, and its Huang–Rhys factor counts the phonons in its relaxation. A barrier on the curves is the least classical energy at which the two states meet, with the carrier at its band's edge. Tunnelling or a crossing off the line can make a real activation energy far lower, and a repulsive centre's field adds to it. Marcus's is (released − λ)²/4λ, for the mean relaxation energy λ, where the two are within twofold. A capture is inverted if it releases more than the final charge's relaxation energy. Light's energies are vertical ones, between the level and that band's edge. They're given where they lie in the gap and both charges keep the carrier on the defect, and don't show that it glows. A width is at half height, for a Gaussian. It takes one vibration along the line for all those in the cell, and so is narrower than they would give wherever soft and stiff ones both take part. A cross-section is for direct capture by many phonons alone, into one final structure, and is the coefficient over √(3kT/m), with the density-of-states mass. It leaves out capture through excited or hydrogen-like states, other vibrations, Auger capture and light, so a real one can be far larger. The carrier is taken to be in its band, though many oxides trap holes by themselves. A host's atom between the sites, with an empty site beside it, has sometimes just swung aside by about 1 Å, with its bonds whole. A small v is a vacancy.", "notes_with_values_in_HSE06_unless_they_name_another_method": ["Some of these results are doubtful; see the notes after them."], "band_gap_eV": {"HSE06": 3.02, "DD-r²SCAN": 4.08, "HISS": 4.04, "r²SCAN": 1.79}, "level_above_valence_band_eV": {"HSE06": 1.13, "DD-r²SCAN": 1.77, "HISS": 1.67, "r²SCAN": 0.51}, "distance_between_the_minima_u½Å": {"HSE06": 2.58, "DD-r²SCAN": 2.74, "HISS": 2.84, "r²SCAN": 1.01}, "longest_move_of_an_atom_Å": {"HSE06": 0.12, "DD-r²SCAN": 0.12, "HISS": 0.12, "r²SCAN": 0.06}, "part_of_each_relaxation_energy_from_ions_beyond_the_cell_eV": 0.26, "states": [{"charge": -1, "net_spin_μB": 1, "structure_in_HSE06": "A 5-fold site of Zn is empty.", "relaxation_is_a_rough_one_from_an_extended_curve_in": "r²SCAN", "relaxation_energy_eV": {"HSE06": 0.76, "DD-r²SCAN": 1.05, "HISS": 1.18, "r²SCAN": 0.36}, "phonon_energy_meV": {"HSE06": 29, "DD-r²SCAN": 30, "HISS": 30, "r²SCAN": 30}, "Huang_Rhys_factor": {"HSE06": 21.0, "DD-r²SCAN": 30.0, "HISS": 34.0, "r²SCAN": 7.0}}, {"charge": -2, "net_spin_μB": 0, "structure_in_HSE06": "A 5-fold site of Zn is empty.", "relaxation_energy_eV": {"HSE06": 1.1, "DD-r²SCAN": 1.23, "HISS": 1.32, "r²SCAN": 0.4}, "phonon_energy_meV": {"HSE06": 34, "DD-r²SCAN": 34, "HISS": 35, "r²SCAN": 34}, "Huang_Rhys_factor": {"HSE06": 28.0, "DD-r²SCAN": 32.0, "HISS": 34.0, "r²SCAN": 7.9}}], "electron_capture": {"reaction": "v_Zn(-1) + e⁻ → v_Zn(-2)", "centre": "repulsive", "energy_released_eV": {"HSE06": 1.89, "DD-r²SCAN": 2.31, "HISS": 2.38, "r²SCAN": 1.28}, "Marcus's_barrier_eV": {"HSE06": 0.25, "DD-r²SCAN": 0.3, "HISS": 0.25, "r²SCAN": 0.53}, "emitted_light_eV": {"HSE06": 0.79, "DD-r²SCAN": 1.08, "HISS": 1.06, "r²SCAN": 0.88}, "its_width_at_0_K_eV": {"HSE06": 0.51, "DD-r²SCAN": 0.53, "HISS": 0.54, "r²SCAN": 0.36}, "absorbed_light_that_frees_the_carrier_eV": {"HSE06": 2.65, "DD-r²SCAN": 3.35, "HISS": 3.56}, "direct_multiphonon_cross_section_at_300_K_cm²": {"HSE06": 2.9e-18, "DD-r²SCAN": 3e-19, "HISS": 4.6e-19, "r²SCAN": 2.5e-20}, "its_range_among_the_hybrids_in_decades": 1.0, "in_HSE06": {"coupling_eV_per_u½Å": 0.059, "coupling_taken_at": "v_Zn(-1)", "Sommerfeld_factor_at_300_K": 0.041, "coefficient_at_300_K_cm³_per_s": 6.7e-11, "cross_section_cm²": {"150 K": 3e-19, "450 K": 1e-17}, "its_activation_energy_near_300_K_eV": 0.09}}, "hole_capture": {"reaction": "v_Zn(-2) + h⁺ → v_Zn(-1)", "centre": "attractive", "energy_released_eV": {"HSE06": 1.13, "DD-r²SCAN": 1.77, "HISS": 1.67, "r²SCAN": 0.51}, "barrier_rests_on_an_extended_curve_in": "HSE06, DD-r²SCAN, HISS and r²SCAN", "barrier_on_the_curves_eV": {"HSE06": 0.04, "DD-r²SCAN": "0.1 to 0.2, by where the extension begins", "HISS": 0.06, "r²SCAN": 0.02}, "Marcus's_barrier_eV": {"HSE06": 0.01, "DD-r²SCAN": 0.09, "HISS": 0.03, "r²SCAN": 0.01}, "emitted_light_eV": {"HSE06": 0.37, "DD-r²SCAN": 0.73, "HISS": 0.48}, "absorbed_light_that_frees_the_carrier_eV": {"HSE06": 2.23, "DD-r²SCAN": 3.0, "HISS": 2.98, "r²SCAN": 0.91}, "doubts_on_the_cross_section": "A value over 2.1e-14 cm² passes what s-wave scattering allows at 300 K, so it only shows that the capture is very fast.", "direct_multiphonon_cross_section_at_300_K_cm²": {"HSE06": 6.3e-13, "HISS": 3.1e-13, "r²SCAN": 2.3e-13}, "its_range_among_the_hybrids_in_decades": 0.3, "in_HSE06": {"coupling_eV_per_u½Å": 0.038, "coupling_taken_at": "v_Zn(-1)", "Sommerfeld_factor_at_300_K": 35.0, "coefficient_at_300_K_cm³_per_s": 5.2e-06, "cross_section_cm²": {"150 K": 1.1e-12, "450 K": 4.8e-13}, "its_activation_energy_near_300_K_eV": -0.02}}, "agreement_between_methods": {"the_level_lies": {"in the gap's lower half": "HSE06, DD-r²SCAN, HISS and r²SCAN"}, "the_lower_barrier_on_the_curves_is": {"the hole's": "HSE06, HISS and r²SCAN"}, "the_electron's_capture_is": {"inverted": "HSE06, DD-r²SCAN, HISS and r²SCAN"}, "the_hole's_capture_is": {"inverted": "HSE06, DD-r²SCAN, HISS and r²SCAN"}, "range_of_λ_among_the_hybrids_as_percent_of_its_mean": 29}, "atoms_in_HSE06": {"orbital_that_takes_the_carrier": "By Löwdin's projections at x = 0.5 and one k-point, which can make like atoms differ, it has 66% on O1 (mostly p) and 7% on O6 (mostly p), and 4% on the half of the atoms that is furthest from the defect.", "bonds_and_near_distances_that_change_most_Å_from_-1_to_-2": ["In1–O1 2.216 → 2.082", "In2–O1 2.215 → 2.084", "O1–In3 2.198 → 2.070", "O1–O4 3.059 → 3.171", "O1–O3 3.187 → 3.283", "O1–O2 3.184 → 3.273", "Ga1–O8 2.277 → 2.203", "O7–Zn1 2.389 → 2.323", "In4–O6 2.187 → 2.130"], "shortest_distances_between_a_vacancy's_neighbours_Å": ["O–O 2.87 → 2.88 (2.72 in the perfect crystal)", "O–O 2.88 → 2.88 (2.72 in the perfect crystal)", "O–O 3.06 → 3.17 (2.97 in the perfect crystal)", "O–O 3.15 → 3.15 (2.92 in the perfect crystal)", "O–O 3.18 → 3.27 (3.07 in the perfect crystal)", "O–O 3.19 → 3.28 (3.07 in the perfect crystal)"], "columns": "atom | place at x = 0, in Å from the defect's middle | move to x = 1, in Å | moments at x = 0 and 1, in μB | Bader charges likewise", "nearest_atoms": ["O1 | -0.03 -0.02 -1.99 | 0.00 0.00 -0.07 | 0.80 0.00 | -0.78 -1.25", "O2 | 1.79 -0.96 0.44 | 0.03 -0.01 0.03 | 0.01 0.00 | -1.31 -1.32", "O3 | 0.07 2.04 0.44 | 0.00 0.03 0.03 | 0.01 0.00 | -1.31 -1.32", "O4 | -1.80 -1.04 0.28 | -0.04 -0.02 0.05 | 0.03 0.00 | -1.31 -1.32", "O5 | 0.10 0.06 2.53 | 0.00 0.00 0.01 | 0.00 0.00 | -1.33 -1.33", "In1 | 0.00 1.97 -2.96 | 0.01 -0.10 0.03 | 0.01 0.00 | 1.98 1.96", "In2 | 1.70 -0.99 -2.96 | -0.08 0.06 0.03 | 0.01 0.00 | 1.98 1.97", "In3 | -1.73 -1.00 -2.99 | 0.07 0.04 0.04 | 0.01 0.00 | 1.98 1.97", "O6 | 1.62 0.94 -3.92 | 0.08 0.04 -0.07 | 0.06 0.00 | -1.28 -1.32", "In4 | 3.31 1.92 -2.95 | 0.01 0.00 -0.02 | 0.00 0.00 | 1.98 1.97", "O7 | -1.61 -0.94 -6.24 | 0.00 0.00 -0.06 | 0.00 0.00 | -1.34 -1.34", "O8 | 1.59 -0.98 -6.31 | -0.01 0.00 -0.06 | 0.00 0.00 | -1.34 -1.34", "Zn1 | -1.69 -0.99 -8.62 | -0.01 0.00 0.01 | 0.00 0.00 | 1.35 1.35", "Ga1 | 1.61 -0.98 -8.59 | 0.00 0.00 0.01 | 0.00 0.00 | 1.98 1.98"]}, "curves_in_HSE06": {"columns": "x | Q in u½Å | the cell's energy in eV above its own minimum, of v_Zn(-1) | of v_Zn(-2). Brackets mark a point that the curve leaves out, as one charge's electrons are changing their state there or before it, and a dash one that wasn't obtained.", "points": ["-2.02 | -5.21 | 2.591 | 6.297", "-1.47 | -3.78 | 1.392 | 4.492", "-0.95 | -2.46 | 0.596 | 2.960", "-0.47 | -1.20 | 0.144 | 1.741", "0.00 | 0.00 | 0.000 | 0.843", "0.25 | 0.64 | 0.040 | 0.484", "0.50 | 1.29 | 0.157 | 0.220", "0.75 | 1.93 | 0.328 | 0.056", "1.00 | 2.58 | (0.499) | 0.000", "1.40 | 3.60 | (0.747) | 0.150", "1.79 | 4.61 | – | 0.614", "2.17 | 5.61 | – | 1.416", "2.57 | 6.62 | – | 2.619"]}, "host_crystal": {"primitive_cell_Å": ["6.6346 0.0248 0.0275", "-1.6479 2.8543 0.0000", "1.6985 0.9806 8.6074"], "supercell_matrix": [[-2, -3, 1], [0, 3, -1], [-1, -3, -1]], "nearest_image_Å": 13.2, "means_over_directions_in_r²SCAN": {"optical_permittivity": 4.05, "static_permittivity": 11.9, "mean_longitudinal_optical_phonon_meV": 70}, "masses_of_one_band_and_valley_in_HSE06": {"electron": {"density_of_states": 0.25, "harmonic_mean": 0.25}, "hole": {"density_of_states": 2.1, "harmonic_mean": 1.7}}}, "notes_on_the_results": {"notes_with_values_in_HSE06_unless_they_name_another_method": ["v_Zn(-1) is never the lowest charge (a negative U), by at least 0.09 eV: +1 and -2 are equal at 1.22 eV from the valence band's edge.", "In HSE06 and DD-r²SCAN the carrier changes its orbital on the defect between the minima. The curves keep to one orbital, so barriers beyond that change are less sure.", "In DD-r²SCAN the range of the hole's barrier includes an extension from a point at which two orbitals seem to mix, which tends to be too high."]}, "run_times": ["HSE06 relaxation and search for lower electronic states in our DFT code, 3 runs (167 atoms): 21 to 34 s each on one H200.", "HSE06 in our DFT code: both charges' relaxations, the points of both curves, and the searches for lower electronic states (167 atoms): 190 s on one H200.", "HSE06 relaxation of the perfect supercell, and band edges in the primitive cell, in our DFT code (168 atoms): 20 s on one H200.", "HSE06 electron–phonon couplings with the band edges in our DFT code (167 atoms): 159 s on one H200.", "DD-r²SCAN in our DFT code: both charges' relaxations, the points of both curves, and the searches for lower electronic states (167 atoms): 276 s on one H200.", "DD-r²SCAN relaxation of the perfect supercell, and band edges in the primitive cell, in our DFT code (168 atoms): 27 s on one H200.", "HISS in our DFT code: both charges' relaxations, the points of both curves, and the searches for lower electronic states (167 atoms): 325 s on one H200.", "HISS relaxation of the perfect supercell, and band edges in the primitive cell, in our DFT code (168 atoms): 41 s on one H200.", "r²SCAN in our DFT code: both charges' relaxations, the points of both curves, and the searches for lower electronic states (167 atoms): 1,001 s on 32 vCPUs (AMD EPYC).", "r²SCAN relaxation of the perfect supercell, and band edges in the primitive cell, in our DFT code (168 atoms): 18 s on 32 vCPUs (AMD EPYC)."]}